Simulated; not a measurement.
{"formula": "ZnAlSbTe", "space_group": "R3m", "property": "point defect", "of": {"defect": "In on Zn's site"}, "method": {"name": "r²SCAN+rVV10 supercell at one k-point, searched from several starting structures in PBEsol, corrected for its size, and set against HSE06's band edges", "program": "VASP 6.6.1, with our DFT code for the band edges and the permittivity, and pydefect 0.10.1 for the correction", "known_error": "Twenty donors' levels were 0.15 eV from measured ones on average, but the seven deeper than 0.1 eV were 0.4 off and the worst 1.4; formation energies were 0.5 eV off for Schottky and Frenkel pairs, nearly all in halides, and a like calculation of neutral oxygen vacancies was 0.8 eV off."}, "notes": ["Charges from +1 to −1 were calculated, in a supercell of 48 atoms whose images lie 11.5 Å apart. There, at one mean-value k-point, away from Γ, VASP relaxed twelve defect structures with PBEsol, and then, with r²SCAN+rVV10, the best at each charge that the defect held. A relaxation stops, often at its first step in the second functional, once it is predicted to gain under 4 meV more in the first or 8 meV in the second, and that gain is counted. One that runs out of steps may have up to 50 meV left. The size correction (after Kumagai and Oba) uses a static permittivity of 11.0 to 11.2 by axis.", "Only the nearest neighbours are listed, so longer bonds may be left out.", "The remaining notes are on the crystal's structure and ground state.", "The gap in r²SCAN+rVV10 is typically 20 to 30% too narrow, by our tests.", "With spin–orbit coupling a gap in r²SCAN+rVV10 is usually too narrow, so it needn't be nearer the real one than the gap without."], "values": {"host_band_gap_eV": 2.05, "stable_charges": [1, -1], "transition_levels": [{"charges": "+1/-1", "above_valence_band_eV": 1.54, "below_conduction_band_eV": 0.51}], "formation_energy_with_fermi_level_at_valence_band_top_eV": {"+1": -0.45, "-1": 2.63}, "formation_energy_with_fermi_level_in_mid_gap_eV": 0.57, "growth_for_these_energies": {"favours_the_defect": "most", "chemical_potentials_from_elements_at_0_K_eV": {"In": 0.0, "Zn": -0.18}, "in_equilibrium_with": ["the phases into which the crystal would decompose, in its place", "elemental In", "solid AlSb from the Materials Project", "solid ZnTe from the Materials Project", "solid InAlSb₂ from Alexandria", "solid ZnAl₂Te₄ from the Materials Project"]}}, "structure": {"cell": {"a": 4.33, "c": 21.197}, "sites": [["Zn", "3a", 0, 0, 0], ["Al", "3a", 0, 0, 0.4969], ["Sb", "3a", 0, 0, 0.1229], ["Te", "3a", 0, 0, 0.6225]], "relaxed_in": "r²SCAN+rVV10", "starting_structure": "a calculated one from the Alexandria database"}, "ground_state": {"method": "r²SCAN+rVV10", "program": "our DFT code", "energy_above_hull_meV_per_atom": 9, "magnetic_order": "none"}, "notes_on_the_results": {"notes": ["Aligned by the mean electrostatic potential, HSE06's valence-band top lies 0.22 eV below r²SCAN+rVV10's, and its conduction-band bottom 0.21 eV above r²SCAN+rVV10's, whose gap is 1.62 eV with the supercell's settings. These values leave out spin–orbit coupling, which narrows the ground state's gap by 0.22 eV. Unless it is said below, a deep level stays put while those edges move, so its depth changes by that edge's shift.", "The level (+1/−1) takes more than one electron at once (negative U), and there the charge 0 lies 0.11 eV higher with its electron self-trapped (and its self-interaction taken out).", "At a charge of +1, it has 1 Sb at 2.78 Å and 3 Te at 2.83 Å, where Zn had 1 Sb at 2.60 Å and 3 Te at 2.67 Å. At a charge of −1, it has 2 Sb at 2.92 to 3.54 Å, 3 Te at 2.96 to 3.55 Å, 2 Zn at 3.05 to 3.09 Å and 1 Al at 3.09 Å, where Zn had 1 Sb at 2.60 Å and 3 Te at 2.67 Å (of which 1 Te is now 4.23 Å away), and lies 1.9 Å off the site.", "These energies put the crystal 9 meV per atom above its competing phases of other formulas, which is within the functional's error, so it is taken as level with them, which narrows the chemical potentials' range or fixes them.", "The following capture's numbers are only for information, and aren't settled, since one of its two states is never stable. At a charge of 0 the defect can capture a hole from the valence-band top, which frees 1.65 eV. The atoms then move, by 4.6 amu^½ Å in mass-weighted distance, and give 0.30 eV to phonons, so the emission peaks at 1.34 eV. Of that relaxation, 0.04 eV is the correction for the cell's size, mostly for the ions' polarisation beyond it. The motion and its forces are only those within the cell. By the forces that set off that motion, the phonons' mean energy is 17 meV, and so the Huang–Rhys factor is 18. That makes the band 0.17 eV wide at half its height in the cold, and 0.30 eV at 300 K. The two states' parabolas cross 1.5 eV up, which is the classical barrier to capture without light. Any error in HSE06's gap passes into these energies. This capture is at the level (+1/0), 1.65 eV above the valence-band top and 0.40 eV below the conduction-band bottom. That isn't among the levels above, since the state at a charge of 0 misses being stable by 0.11 eV where it comes nearest. In that state the electron traps itself. 35% of its orbital is on one In, with 37% in all on three Te and 8% on one Sb nearby. The In's bond to Sb, of 2.78 Å, lengthens by 0.08 Å, and its 3 bonds to Te, of 2.83 Å, lengthen by between 0.08 and 0.11 Å.", "With the Fermi level at the valence-band top, the formation energy is 1.20 eV at a charge of 0. By these runs that charge is never stable.", "With the Fermi level less than 0.45 eV above the valence-band top its energy is below zero, so it would form until it had pushed the Fermi level back."]}, "run_times": {"this_property": ["Our DFT code, r²SCAN single point, 2 runs (4 atoms): 4 s (108 k-points) and 7 s (392 k-points) on 4 vCPUs (Intel Xeon 6975P-C).", "Our DFT code, r²SCAN single point with band energies, 3 runs (4 atoms): from 6 s (196 k-points, bands at 4 k-points) to 7 s (108 k-points, bands at 9 k-points) on 4 vCPUs, summing to 20 s.", "Our DFT code, HSE06 single point (4 atoms, 108 k-points): 27 s on 16 vCPUs (AMD EPYC).", "Our DFT code, r²SCAN DFPT Γ-point phonons, permittivity and Born charges with their ground state (4 atoms, 196 k-points, further k-points of its own for the field's response): 30 s on 16 vCPUs (AMD EPYC).", "pydefect, finite-size charge corrections, 15 runs: 2 s each on 4 vCPUs (AMD EPYC), summing to 30 s.", "Its runs, timed or not, include those on the perfect crystal, and any on an element, but not those behind its hull of competing phases."]}}